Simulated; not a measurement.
{"formula": "InBr", "space_group": "I4_1/amd", "property": "relaxed structure and formation energy", "method": {"name": "r²SCAN+rVV10", "program": "dft"}, "notes": ["A learned potential took the relaxation's first steps, and DFT finished it. No distortion of lower symmetry was looked for, except any that an order of spins or orbitals brings, so the crystal may be unstable against one.", "The hull is built from a list of measured and predicted phases of these elements, in the same method. Most of those were relaxed by a learned potential and then loosely by DFT, which in a few left the potential's cell as it was.", "The formation energy is relative to fcc In and solid Br₂.", "The gap of a halide in r²SCAN+rVV10 is typically 25 to 35% too narrow, by our tests."], "values": {"formation_energy_eV_per_atom": -0.74, "energy_above_hull_meV_per_atom": 0, "cohesive_energy_eV_per_atom": 2.8, "band_gap_eV": 1.11, "gap_is_direct": false, "least_direct_gap_eV": 1.38, "density_g_per_cm3": 5.18, "volume_Å3_per_atom": 31.19, "magnetic_order": "none", "dimensions_of_bonding": 3, "is_polar": false, "nearest_neighbours_Å": {"In–Br": 2.98}, "neighbours": {"In": "5 Br (1 at 2.98 and 4 at 3.24 Å) and 2 In at 3.41 Å [2 more Br at 3.86 Å]", "Br": "5 In (1 at 2.98 and 4 at 3.24 Å)"}, "lowest_mixture_of_other_formulas": [{"formula": "In7Br9", "space_group": "Pa-3", "share_of_atoms": 0.889, "formation_energy_eV_per_atom": -0.812, "structure_is_from": "the Materials Project"}, {"formula": "In", "share_of_atoms": 0.111}], "energy_above_that_mixture_meV_per_atom": -18}, "measured": ["Measured on InBr (Cmcm): band gap 2.13 eV (single crystal, 2 K, wavelength-modulated absorption).", "Measured on InBr (Cmcm): density 4.98 g/cm³.", "Measured on InBr (orthorhombic, Cmcm): density 4.96 g/cm³ (298 K).", "Measured on InBr (orthorhombic, Cmcm): formation enthalpy -176 kJ/mol.", "Measured on InBr (Cmcm): formation enthalpy -175.3 kJ/mol (298.15 K).", "Measured on InBr (Cmcm): formation enthalpy -41.9 kcal/mol, or -0.908 eV/atom (298 K).", "Measured on InBr (Cmcm): smallest direct gap 2.33 eV (2 K, polarised reflection).", "Measured on InBr (Cmcm): volume 32.67 Å³/atom (diffraction)."], "structure": {"origin_choice": 2, "cell": {"a": 4.516, "c": 24.469}, "sites": [["In", "8e", 0, 0.25, 0.0523], ["Br", "8e", 0, 0.25, 0.1742]], "relaxed_in": "r²SCAN+rVV10", "before_relaxation": {"source": "a calculated one from the Alexandria database", "space_group": "C2/c", "cell": {"a": 6.551, "b": 6.551, "c": 12.974, "beta": 104.27}, "sites": [["In", "8f", 0.1845, 0.1197, 0.1096], ["Br", "8f", 0.1999, 0.3773, 0.6482]]}}, "notes_on_the_results": {"notes": ["The crystal's relaxation began in space group C2/c with 8 atoms in the primitive cell, and ended within 0.03 Å of the higher symmetry of space group I4_1/amd.", "Through its 5 Br, In shares edges with 8 In, and corners with 4 In (In–Br–In 160°).", "Another structure of this formula, a measured one (COD 9008982) in space group Cmcm, lies 2 meV per atom below the crystal, which counts as a tie, and has nearly the same volume.", "No moments survive from a start with parallel spins.", "The band gap is indirect, from a point near k = (0.48, 0, 0) to a point near k = (0.35, 0, 0.94). At their nearest, the two edges' k-points lie 0.23 Å⁻¹ apart. The least direct gap lies at a point near k = (0.41, 0, 1). Here k is in the reciprocal axes of the conventional cell."], "on_the_method": {"known_error": "On compounds with a large volume per atom in our tests, it missed measured formation enthalpies by 0.06 eV per atom and volumes by 1.7% on average. Its competing phases and elements may have used any of our builds. Put on one zero, their energies agreed within 0.13 meV per atom in nine of ten, but about one magnetic run in fifty ended in another state."}}, "run_times": {"relaxation_and_ground_state": ["The learned potential PET-MAD, first guess at the structure, which DFT may not use (8 atoms): 13 s on 4 vCPUs (AMD EPYC).", "r²SCAN+rVV10 single point (8 atoms, 48 k-points, spin-polarised): 9 s on 4 vCPUs (Intel Xeon).", "r²SCAN+rVV10 relaxation, 2 runs (8 atoms): 10 s (48 k-points, 7 steps) and 11 s (147 k-points, 5 steps) on 16 vCPUs (Intel Xeon).", "r²SCAN+rVV10 single point with band energies, 2 runs (8 atoms, 48 k-points): 4 s (bands at 106 k-points) and 7 s (bands at 66 k-points) on 16 vCPUs.", "r²SCAN+rVV10 single point with band energies, 2 runs (8 atoms, 48 k-points): 11 s (bands at 15 k-points) and 12 s (bands at 30 k-points) on 4 vCPUs (Intel Xeon).", "Together these used 12 vCPU-minutes."]}}